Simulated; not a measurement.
{"material": "amorphous Y₀.₈Al₀.₂O₁.₅ on GaAs", "family": "amorphous insulators on silicon, germanium and other cubic channels", "design": {"channel": "GaAs", "host": "Y", "guest": "Al", "share": 0.2, "nitrogen": 0}, "what": "one periodic stack of amorphous Y₀.₈Al₀.₂O₁.₅ and GaAs(001), with two interfaces", "formula": "Al10Ga48Y40As40O87", "method": "A stack is periodic, with two abrupt interfaces on GaAs(001), and has no native oxide, interlayer, hydrogen or fixed charge. Both of the channel's faces end in Ga. The insulator has just enough extra anions to take the electrons of the faces' cut bonds. The insulator was melted and quenched between the faces by the learned potential PET-MAD, with every mass set to 25 u, under restraints that keep the channel whole, its back bonds free of anions, the anions apart and the film unpolarised. Then r²SCAN relaxed it for up to about eight steps at one k-point, with the channel's inner planes held, and lined up the two sides by the potentials at their atoms. The insulator's edges are medians over 6 cells of the glass alone, which PET-MAD quenched and r²SCAN relaxed. They are from PBE0 with 1/ε∞ of exact exchange, in one snapshot of PET-MAD's zero-point and 300 K vibrations. The channel's edges are HSE06's at r²SCAN's lattice, with the valence edge raised as spin–orbit coupling raises r²SCAN's. The code is our DFT code, but for the channel's lattice and spin–orbit shift and the glass's ε∞, which are VASP's.", "check_against_measurements": {"summary": "This method failed its check, against internal photoemission from one group on 12 channels and photoemission from seven groups on silicon. Between channels, a change in the insulator's conduction edge over the channel's valence edge was 0.68 eV off (root mean square), where 0.5 was allowed and predicting no change gives 0.70. A change of insulator was 0.69 eV off for electrons, against 0.64, and 0.87 for holes, against 0.92. Without silica, both were about twice as far off as predicting no change. Against internal photoemission, the conduction edges of insulators other than silica lay 0.5 eV too low on silicon, on average, and 0.5 eV too high on germanium. Barriers for holes were 0.7 eV too high on average, and Al₂O₃'s and HfO₂'s on silicon 0.9 to 2.3 eV too high. Nine of the alloy channels weren't compared, SiGe among them. The channel's gap, which the barrier for electrons subtracts, is unchecked, as are the density, the permittivity and the bonds.", "properties": {}}, "caveats": ["The potential feels no long-range field, and it sets where the ions near the interface end up, and so the interface's dipole. Melting eight pairs again in r²SCAN moved their mean barriers by up to 0.7 eV, and the standard errors leave that out.", "A stack has a gap if r²SCAN gives it over 0.3 eV at its one k-point. The others are averaged in, and the mean is unsound if they are the majority.", "By our own rule, a cell is partly crystallised if its cations' strongest Bragg peak is over half a perfect crystal's. Glassy ones have 0.15 to 0.4 of it, and some lie between.", "The hybrid's gaps of these glasses can miss those of real films by about 2 eV either way. Silica's is 9.9 eV against a measured 8.9 (Afanas'ev and Stesmans, 2000)."], "this_stack": {"electron_barrier_ev": 1.75, "hole_barrier_ev": 3.111, "r2scan_gap_at_one_k_point_ev": 1.764}, "mean_of_all_stacks": {"electron_barrier_ev": 2.0, "hole_barrier_ev": 2.864, "percent_with_a_gap": 100.0}, "partly_crystallised": false, "strongest_bragg_peak_of_the_cations": 0.265, "mean_atom_of_the_channel_faces": {"bonds_to_insulator_anions": 2.062, "bonds_to_insulator_cations": 0.062, "bonds_along_the_face": 0.0, "share_with_under_four_bonds": 0.0}, "largest_force_left_ev_angstrom": 0.067, "quench_ps": 13.8, "structure_from_learned_potential": {"lattice_angstrom": [[11.336, 0.0, 0.0], [0.0, 11.336, 0.0], [0.0, 0.0, 31.39]], "sites_fractional": [["Ga", 0.9946, 0.9963, 0.4458], ["Ga", 0.2898, 0.2694, 0.4537], ["Ga", 0.0182, 0.4983, 0.4507], ["Ga", 0.2208, 0.7356, 0.4588], ["Ga", 0.5091, 0.0258, 0.4731], ["Ga", 0.736, 0.2372, 0.4496], ["Ga", 0.4947, 0.5093, 0.4451], ["Ga", 0.7849, 0.785, 0.4469], ["As", 0.1341, 0.3656, 0.4074], ["As", 0.3865, 0.1158, 0.4129], ["As", 0.1299, 0.8736, 0.4078], ["As", 0.3703, 0.6444, 0.4074], ["As", 0.6305, 0.3818, 0.406], ["As", 0.8735, 0.1293, 0.403], ["As", 0.6221, 0.8851, 0.4109], ["As", 0.8834, 0.6238, 0.4078], ["Ga", 0.0029, 0.252, 0.3606], ["Ga", 0.256, 0.0023, 0.3633], ["Ga", 0.0028, 0.7494, 0.361], ["Ga", 0.2528, 0.5037, 0.3627], ["Ga", 0.502, 0.2493, 0.363], ["Ga", 0.745, 0.998, 0.3617], ["Ga", 0.5079, 0.7589, 0.3627], ["Ga", 0.7558, 0.5044, 0.3611], ["As", 0.125, 0.125, 0.316], ["As", 0.375, 0.375, 0.316], ["As", 0.125, 0.625, 0.316], ["As", 0.375, 0.875, 0.316], ["As", 0.625, 0.125, 0.316], ["As", 0.875, 0.375, 0.316], ["As", 0.625, 0.625, 0.316], ["As", 0.875, 0.875, 0.316], ["Ga", 0.0, 0.0, 0.2709], ["Ga", 0.25, 0.25, 0.2709], ["Ga", 0.0, 0.5, 0.2709], ["Ga", 0.25, 0.75, 0.2709], ["Ga", 0.5, 0.0, 0.2709], ["Ga", 0.75, 0.25, 0.2709], ["Ga", 0.5, 0.5, 0.2709], ["Ga", 0.75, 0.75, 0.2709], ["As", 0.125, 0.375, 0.2257], ["As", 0.375, 0.125, 0.2257], ["As", 0.125, 0.875, 0.2257], ["As", 0.375, 0.625, 0.2257], ["As", 0.625, 0.375, 0.2257], ["As", 0.875, 0.125, 0.2257], ["As", 0.625, 0.875, 0.2257], ["As", 0.875, 0.625, 0.2257], ["Ga", 0.0, 0.25, 0.1806], ["Ga", 0.25, 0.0, 0.1806], ["Ga", 0.0, 0.75, 0.1806], ["Ga", 0.25, 0.5, 0.1806], ["Ga", 0.5, 0.25, 0.1806], ["Ga", 0.75, 0.0, 0.1806], ["Ga", 0.5, 0.75, 0.1806], ["Ga", 0.75, 0.5, 0.1806], ["As", 0.125, 0.125, 0.1354], ["As", 0.375, 0.375, 0.1354], ["As", 0.125, 0.625, 0.1354], ["As", 0.375, 0.875, 0.1354], ["As", 0.625, 0.125, 0.1354], ["As", 0.875, 0.375, 0.1354], ["As", 0.625, 0.625, 0.1354], ["As", 0.875, 0.875, 0.1354], ["Ga", 0.9972, 0.0062, 0.0891], ["Ga", 0.2445, 0.2569, 0.09], ["Ga", 0.0014, 0.5035, 0.091], ["Ga", 0.247, 0.7523, 0.0898], ["Ga", 0.5046, 0.0009, 0.089], ["Ga", 0.739, 0.2593, 0.0879], ["Ga", 0.5005, 0.5045, 0.0869], ["Ga", 0.7392, 0.7601, 0.0902], ["As", 0.1262, 0.3907, 0.0428], ["As", 0.386, 0.1436, 0.0489], ["As", 0.129, 0.882, 0.0439], ["As", 0.3786, 0.6411, 0.0422], ["As", 0.6161, 0.3862, 0.0346], ["As", 0.8651, 0.1352, 0.0442], ["As", 0.619, 0.8767, 0.0382], ["As", 0.8772, 0.6416, 0.0499], ["Ga", 0.9724, 0.2847, 0.0038], ["Ga", 0.2766, 0.0073, 0.0068], ["Ga", 0.9649, 0.7908, 0.0034], ["Ga", 0.2581, 0.5234, 0.9959], ["Ga", 0.4504, 0.2813, 0.9899], ["Ga", 0.7471, 0.0074, 0.995], ["Ga", 0.4616, 0.7811, 0.988], ["Ga", 0.7765, 0.5114, 0.0024], ["Y", 0.9235, 0.396, 0.9108], ["Y", 0.1299, 0.5492, 0.5396], ["O", 0.2066, 0.6286, 0.9566], ["O", 0.4513, 0.1493, 0.7576], ["O", 0.0293, 0.0983, 0.4899], ["Y", 0.2189, 0.2561, 0.9348], ["Y", 0.5733, 0.32, 0.6286], ["Y", 0.8262, 0.5664, 0.7331], ["O", 0.3648, 0.2732, 0.6218], ["Al", 0.1419, 0.7404, 0.9266], ["Y", 0.7523, 0.1175, 0.8743], ["O", 0.1675, 0.1269, 0.8865], ["Y", 0.5742, 0.7256, 0.5273], ["Al", 0.3583, 0.8455, 0.542], ["O", 0.6697, 0.2236, 0.8252], ["O", 0.6131, 0.9796, 0.8694], ["O", 0.3584, 0.5525, 0.8388], ["O", 0.8832, 0.8981, 0.4749], ["O", 0.1205, 0.3758, 0.8868], ["Y", 0.132, 0.5055, 0.7347], ["O", 0.2971, 0.5036, 0.5684], ["O", 0.0971, 0.9549, 0.8321], ["Y", 0.6779, 0.8436, 0.8304], ["Y", 0.8439, 0.3857, 0.5702], ["Y", 0.024, 0.5854, 0.6366], ["O", 0.8281, 0.038, 0.6458], ["O", 0.7593, 0.2731, 0.5071], ["O", 0.888, 0.9243, 0.9822], ["Y", 0.6297, 0.6147, 0.9072], ["O", 0.1564, 0.1764, 0.5879], ["Y", 0.5484, 0.8115, 0.7184], ["Y", 0.1696, 0.525, 0.8475], ["O", 0.6637, 0.6275, 0.7068], ["Y", 0.2441, 0.8466, 0.683], ["Y", 0.1076, 0.8115, 0.7816], ["O", 0.9986, 0.4275, 0.5051], ["O", 0.9659, 0.4641, 0.6995], ["O", 0.9256, 0.7973, 0.8244], ["O", 0.5282, 0.3111, 0.6995], ["Y", 0.3722, 0.7471, 0.862], ["O", 0.3342, 0.3923, 0.9717], ["Y", 0.1822, 0.3203, 0.6402], ["O", 0.9156, 0.015, 0.8904], ["O", 0.1277, 0.607, 0.4722], ["O", 0.7683, 0.135, 0.7315], ["O", 0.4754, 0.1388, 0.5179], ["Y", 0.7, 0.6598, 0.6378], ["Al", 0.9451, 0.9405, 0.8436], ["O", 0.9509, 0.9494, 0.7422], ["O", 0.2549, 0.2471, 0.707], ["Y", 0.8573, 0.7501, 0.5511], ["O", 0.8031, 0.5842, 0.8019], ["Al", 0.1994, 0.9794, 0.8748], ["O", 0.195, 0.7284, 0.6281], ["Y", 0.0233, 0.0355, 0.9469], ["O", 0.8908, 0.2832, 0.8571], ["Al", 0.8685, 0.0674, 0.766], ["O", 0.1914, 0.5019, 0.6625], ["O", 0.6916, 0.0768, 0.5587], ["Y", 0.3502, 0.6104, 0.6247], ["O", 0.6872, 0.8469, 0.6709], ["O", 0.1786, 0.6989, 0.7277], ["O", 0.4856, 0.7357, 0.9316], ["O", 0.048, 0.6107, 0.7948], ["O", 0.4273, 0.7373, 0.5744], ["Y", 0.9902, 0.0954, 0.6172], ["O", 0.8891, 0.6916, 0.6731], ["O", 0.2941, 0.9539, 0.5741], ["O", 0.7231, 0.4526, 0.8888], ["O", 0.0399, 0.4269, 0.5918], ["Y", 0.3696, 0.9854, 0.7834], ["O", 0.5543, 0.896, 0.7799], ["O", 0.3475, 0.9474, 0.8612], ["O", 0.0763, 0.9352, 0.6496], ["Al", 0.8735, 0.6797, 0.9181], ["O", 0.688, 0.7923, 0.5827], ["Y", 0.6647, 0.9825, 0.6175], ["O", 0.5203, 0.5556, 0.5014], ["Y", 0.8595, 0.2882, 0.6936], ["O", 0.8212, 0.0054, 0.8152], ["Y", 0.3313, 0.309, 0.7699], ["O", 0.3069, 0.7771, 0.7917], ["Y", 0.6235, 0.2345, 0.7593], ["Y", 0.8881, 0.8869, 0.6814], ["Al", 0.491, 0.5627, 0.8095], ["Al", 0.9232, 0.6439, 0.8284], ["O", 0.776, 0.6104, 0.9546], ["Y", 0.3445, 0.1397, 0.5709], ["Y", 0.077, 0.2492, 0.5275], ["O", 0.4101, 0.9506, 0.6996], ["O", 0.9208, 0.2017, 0.5644], ["Y", 0.4949, 0.02, 0.923], ["O", 0.6762, 0.0702, 0.9473], ["O", 0.8202, 0.5779, 0.5904], ["O", 0.3937, 0.3905, 0.4626], ["O", 0.7638, 0.7426, 0.8865], ["O", 0.7462, 0.7118, 0.4976], ["O", 0.4231, 0.192, 0.9405], ["O", 0.9929, 0.7379, 0.9463], ["Y", 0.7444, 0.3987, 0.8251], ["O", 0.0304, 0.2093, 0.6728], ["O", 0.0312, 0.6858, 0.5697], ["Y", 0.1182, 0.1177, 0.7321], ["O", 0.3895, 0.9255, 0.9742], ["O", 0.3918, 0.7039, 0.6921], ["O", 0.2673, 0.2658, 0.5143], ["O", 0.5791, 0.3189, 0.559], ["O", 0.326, 0.5045, 0.7426], ["O", 0.1841, 0.1074, 0.9767], ["Y", 0.5186, 0.5038, 0.714], ["Y", 0.1217, 0.8547, 0.5826], ["O", 0.0088, 0.2369, 0.9481], ["O", 0.2016, 0.9479, 0.7417], ["Y", 0.8491, 0.0584, 0.5213], ["O", 0.6595, 0.1019, 0.4748], ["O", 0.1604, 0.3871, 0.7943], ["O", 0.1876, 0.7065, 0.8742], ["O", 0.8757, 0.4, 0.98], ["O", 0.4874, 0.6509, 0.7631], ["O", 0.9421, 0.93, 0.5672], ["O", 0.756, 0.3886, 0.7438], ["O", 0.5359, 0.1174, 0.6316], ["O", 0.5581, 0.6711, 0.8443], ["O", 0.1537, 0.8986, 0.9211], ["Y", 0.4188, 0.1445, 0.6857], ["Al", 0.6255, 0.1902, 0.5281], ["O", 0.9781, 0.1766, 0.7738], ["Y", 0.4235, 0.4067, 0.531], ["O", 0.2356, 0.7817, 0.5158], ["Y", 0.0815, 0.2322, 0.8324], ["O", 0.231, 0.1541, 0.792], ["O", 0.7699, 0.3355, 0.6336], ["O", 0.5334, 0.5229, 0.6398], ["Al", 0.3339, 0.6683, 0.7471], ["O", 0.9521, 0.5839, 0.8803], ["O", 0.5394, 0.4244, 0.7895], ["O", 0.4717, 0.886, 0.5051]]}, "structure_after_r2scan": {"lattice_angstrom": [[11.336, 0.0, 0.0], [0.0, 11.336, 0.0], [0.0, 0.0, 31.39]], "sites_fractional": [["Ga", 0.9898, 0.9874, 0.4442], ["Ga", 0.2863, 0.2565, 0.452], ["Ga", 0.0154, 0.4857, 0.4502], ["Ga", 0.2147, 0.7227, 0.46], ["Ga", 0.5158, 0.9917, 0.4696], ["Ga", 0.729, 0.2281, 0.4547], ["Ga", 0.4922, 0.4954, 0.4447], ["Ga", 0.7834, 0.7716, 0.4475], ["As", 0.1337, 0.3585, 0.4063], ["As", 0.3873, 0.1059, 0.4119], ["As", 0.1299, 0.8665, 0.4081], ["As", 0.3682, 0.6365, 0.4089], ["As", 0.6298, 0.3709, 0.4068], ["As", 0.8707, 0.1289, 0.4049], ["As", 0.624, 0.8737, 0.4102], ["As", 0.8822, 0.6152, 0.4076], ["Ga", 0.9995, 0.2486, 0.3605], ["Ga", 0.2538, 0.9999, 0.3631], ["Ga", 0.0008, 0.7461, 0.3615], ["Ga", 0.2509, 0.5004, 0.3628], ["Ga", 0.4974, 0.2438, 0.363], ["Ga", 0.7444, 0.9982, 0.3622], ["Ga", 0.5011, 0.7532, 0.3627], ["Ga", 0.752, 0.4992, 0.3614], ["As", 0.125, 0.125, 0.316], ["As", 0.375, 0.375, 0.316], ["As", 0.125, 0.625, 0.316], ["As", 0.375, 0.875, 0.316], ["As", 0.625, 0.125, 0.316], ["As", 0.875, 0.375, 0.316], ["As", 0.625, 0.625, 0.316], ["As", 0.875, 0.875, 0.316], ["Ga", 0.0, 0.0, 0.2709], ["Ga", 0.25, 0.25, 0.2709], ["Ga", 0.0, 0.5, 0.2709], ["Ga", 0.25, 0.75, 0.2709], ["Ga", 0.5, 0.0, 0.2709], ["Ga", 0.75, 0.25, 0.2709], ["Ga", 0.5, 0.5, 0.2709], ["Ga", 0.75, 0.75, 0.2709], ["As", 0.125, 0.375, 0.2257], ["As", 0.375, 0.125, 0.2257], ["As", 0.125, 0.875, 0.2257], ["As", 0.375, 0.625, 0.2257], ["As", 0.625, 0.375, 0.2257], ["As", 0.875, 0.125, 0.2257], ["As", 0.625, 0.875, 0.2257], ["As", 0.875, 0.625, 0.2257], ["Ga", 0.0, 0.25, 0.1806], ["Ga", 0.25, 0.0, 0.1806], ["Ga", 0.0, 0.75, 0.1806], ["Ga", 0.25, 0.5, 0.1806], ["Ga", 0.5, 0.25, 0.1806], ["Ga", 0.75, 0.0, 0.1806], ["Ga", 0.5, 0.75, 0.1806], ["Ga", 0.75, 0.5, 0.1806], ["As", 0.125, 0.125, 0.1354], ["As", 0.375, 0.375, 0.1354], ["As", 0.125, 0.625, 0.1354], ["As", 0.375, 0.875, 0.1354], ["As", 0.625, 0.125, 0.1354], ["As", 0.875, 0.375, 0.1354], ["As", 0.625, 0.625, 0.1354], ["As", 0.875, 0.875, 0.1354], ["Ga", 0.9984, 0.0024, 0.0891], ["Ga", 0.246, 0.2546, 0.09], ["Ga", 0.0027, 0.5009, 0.0911], ["Ga", 0.2488, 0.7485, 0.0899], ["Ga", 0.5064, 0.9975, 0.089], ["Ga", 0.7398, 0.2563, 0.0879], ["Ga", 0.5016, 0.5009, 0.0873], ["Ga", 0.7406, 0.7572, 0.09], ["As", 0.1234, 0.3824, 0.0428], ["As", 0.3831, 0.1347, 0.0489], ["As", 0.1247, 0.8717, 0.044], ["As", 0.3753, 0.6304, 0.0426], ["As", 0.6126, 0.377, 0.035], ["As", 0.8624, 0.1258, 0.045], ["As", 0.6154, 0.8676, 0.0381], ["As", 0.8748, 0.6328, 0.05], ["Ga", 0.9707, 0.2715, 0.0044], ["Ga", 0.2733, 0.9944, 0.0076], ["Ga", 0.9613, 0.778, 0.0029], ["Ga", 0.2544, 0.5096, 0.9962], ["Ga", 0.445, 0.2679, 0.9897], ["Ga", 0.7461, 0.9961, 0.9956], ["Ga", 0.4556, 0.7661, 0.9881], ["Ga", 0.7744, 0.498, 0.0036], ["Y", 0.9154, 0.3733, 0.9113], ["Y", 0.1222, 0.5242, 0.5398], ["O", 0.2064, 0.6156, 0.9566], ["O", 0.4424, 0.1212, 0.7593], ["O", 0.0219, 0.0804, 0.4911], ["Y", 0.2152, 0.2393, 0.9345], ["Y", 0.562, 0.2894, 0.6315], ["Y", 0.8216, 0.5345, 0.734], ["O", 0.3555, 0.2246, 0.628], ["Al", 0.1351, 0.7218, 0.9262], ["Y", 0.7472, 0.0929, 0.8749], ["O", 0.1608, 0.1046, 0.8873], ["Y", 0.5734, 0.7002, 0.5295], ["Al", 0.3592, 0.8243, 0.5423], ["O", 0.6609, 0.196, 0.8256], ["O", 0.6062, 0.9547, 0.8714], ["O", 0.3504, 0.5278, 0.8408], ["O", 0.8798, 0.8874, 0.472], ["O", 0.112, 0.3529, 0.8868], ["Y", 0.126, 0.4748, 0.7355], ["O", 0.2885, 0.4772, 0.5696], ["O", 0.0894, 0.9302, 0.8324], ["Y", 0.6685, 0.8198, 0.8317], ["Y", 0.8382, 0.3604, 0.5713], ["Y", 0.0229, 0.5565, 0.6376], ["O", 0.8286, 0.0092, 0.6465], ["O", 0.7282, 0.2682, 0.513], ["O", 0.8856, 0.9121, 0.9826], ["Y", 0.6229, 0.5921, 0.9088], ["O", 0.1508, 0.1543, 0.5869], ["Y", 0.5422, 0.7837, 0.7197], ["Y", 0.1612, 0.5014, 0.8478], ["O", 0.6596, 0.5993, 0.7082], ["Y", 0.2372, 0.8176, 0.6842], ["Y", 0.1021, 0.7816, 0.7835], ["O", 0.9945, 0.407, 0.5035], ["O", 0.9605, 0.4332, 0.6996], ["O", 0.9206, 0.7703, 0.8248], ["O", 0.5141, 0.2866, 0.7023], ["Y", 0.3646, 0.7232, 0.8639], ["O", 0.3293, 0.3774, 0.9719], ["Y", 0.1766, 0.2884, 0.6425], ["O", 0.9116, 0.9924, 0.8903], ["O", 0.1199, 0.5955, 0.4738], ["O", 0.761, 0.1066, 0.7322], ["O", 0.4672, 0.0913, 0.5144], ["Y", 0.6962, 0.6317, 0.6393], ["Al", 0.9379, 0.9138, 0.8441], ["O", 0.9441, 0.9223, 0.7429], ["O", 0.2431, 0.2217, 0.7098], ["Y", 0.8532, 0.7236, 0.5539], ["O", 0.7954, 0.5541, 0.8026], ["Al", 0.1928, 0.9576, 0.8743], ["O", 0.1914, 0.7008, 0.6289], ["Y", 0.0221, 0.0194, 0.9465], ["O", 0.8813, 0.2585, 0.8582], ["Al", 0.8601, 0.0387, 0.7668], ["O", 0.188, 0.4723, 0.6629], ["O", 0.6835, 0.0494, 0.5602], ["Y", 0.3457, 0.5839, 0.6255], ["O", 0.6842, 0.8193, 0.6731], ["O", 0.1713, 0.6693, 0.7285], ["O", 0.4793, 0.7164, 0.9322], ["O", 0.0377, 0.5822, 0.795], ["O", 0.4223, 0.7125, 0.5753], ["Y", 0.9881, 0.0666, 0.6163], ["O", 0.8842, 0.662, 0.6722], ["O", 0.2963, 0.9335, 0.5747], ["O", 0.7152, 0.4285, 0.8907], ["O", 0.0324, 0.4012, 0.5915], ["Y", 0.361, 0.9565, 0.7844], ["O", 0.5458, 0.8688, 0.781], ["O", 0.3388, 0.9226, 0.8596], ["O", 0.0738, 0.9074, 0.6496], ["Al", 0.8676, 0.6584, 0.9184], ["O", 0.686, 0.7664, 0.5856], ["Y", 0.6625, 0.957, 0.6205], ["O", 0.5235, 0.5328, 0.502], ["Y", 0.8508, 0.2565, 0.6929], ["O", 0.8127, 0.9766, 0.816], ["Y", 0.3231, 0.2799, 0.771], ["O", 0.2994, 0.7471, 0.7924], ["Y", 0.6162, 0.2059, 0.7597], ["Y", 0.8853, 0.8578, 0.682], ["Al", 0.4829, 0.538, 0.8114], ["Al", 0.9138, 0.6174, 0.829], ["O", 0.769, 0.5952, 0.9557], ["Y", 0.339, 0.122, 0.5676], ["Y", 0.0718, 0.2295, 0.5277], ["O", 0.4026, 0.9196, 0.7008], ["O", 0.9144, 0.1766, 0.5639], ["Y", 0.494, 0.0047, 0.9251], ["O", 0.6754, 0.0571, 0.9471], ["O", 0.8098, 0.551, 0.5895], ["O", 0.384, 0.3823, 0.4616], ["O", 0.7577, 0.7177, 0.886], ["O", 0.7447, 0.7022, 0.4987], ["O", 0.4199, 0.1775, 0.9403], ["O", 0.9867, 0.7192, 0.9462], ["Y", 0.7311, 0.3731, 0.8269], ["O", 0.0236, 0.1792, 0.6729], ["O", 0.0275, 0.6593, 0.5719], ["Y", 0.1095, 0.0881, 0.7341], ["O", 0.3862, 0.9116, 0.975], ["O", 0.3861, 0.6742, 0.6934], ["O", 0.2636, 0.2485, 0.5129], ["O", 0.5283, 0.2648, 0.5622], ["O", 0.3193, 0.4769, 0.7448], ["O", 0.1816, 0.0932, 0.9767], ["Y", 0.5126, 0.4776, 0.7156], ["Y", 0.1234, 0.8281, 0.5823], ["O", 0.0041, 0.2192, 0.949], ["O", 0.1942, 0.9188, 0.7431], ["Y", 0.8435, 0.0312, 0.5223], ["O", 0.6629, 0.0845, 0.4763], ["O", 0.152, 0.3604, 0.7954], ["O", 0.1767, 0.6855, 0.8734], ["O", 0.8755, 0.3885, 0.9811], ["O", 0.4804, 0.6238, 0.7645], ["O", 0.9411, 0.9037, 0.5672], ["O", 0.7477, 0.3593, 0.743], ["O", 0.5528, 0.0953, 0.6431], ["O", 0.5493, 0.6472, 0.846], ["O", 0.1506, 0.8788, 0.9214], ["Y", 0.4103, 0.1143, 0.6876], ["Al", 0.6088, 0.1571, 0.5291], ["O", 0.9689, 0.1483, 0.7751], ["Y", 0.4155, 0.3919, 0.5297], ["O", 0.2309, 0.7663, 0.5174], ["Y", 0.0719, 0.2071, 0.8333], ["O", 0.2215, 0.1262, 0.7934], ["O", 0.759, 0.3099, 0.6337], ["O", 0.5257, 0.4941, 0.6409], ["Al", 0.3267, 0.6397, 0.7483], ["O", 0.9448, 0.5602, 0.8812], ["O", 0.5359, 0.4005, 0.7922], ["O", 0.4728, 0.8513, 0.5039]]}, "definitions": "The barrier for holes is the channel's valence edge less the insulator's, and that for electrons is the insulator's conduction edge less the channel's. By our own rule, the glass's valence edge passes over one filled level for every 20 anions, which in oxides usually puts it 0.2 to 0.7 eV under the highest, and with nitrogen can put it further. Its conduction edge passes over up to as many empty levels that are spread over fewer than ten atoms.", "run_times": ["r²SCAN and HSE06 on the channel's crystal in our DFT code (8 atoms): 46 s on 16 vCPUs (Intel Xeon).", "melt, quench and vibrations of the glass with PET-MAD, 6 runs (100 atoms): 1,628 to 1,835 s each on 4 vCPUs (AMD EPYC, Intel Xeon).", "r²SCAN relaxation of the glass in our DFT code, 6 runs (100 atoms): 88 to 340 s each on 16 vCPUs (AMD EPYC, Intel Xeon).", "levels of the glass in our DFT code, once with HSE06 and twice with dielectric-dependent PBE0, 6 runs (100 atoms): 212 to 380 s each on 16 vCPUs (AMD EPYC, Intel Xeon).", "melt and quench of the insulator on the channel with PET-MAD, 10 runs (225 atoms): 539 to 1,290 s each on 16 vCPUs (AMD EPYC, Intel Xeon).", "r²SCAN relaxation of the stack in our DFT code, 10 runs (225 atoms): 206 to 502 s each on 16 vCPUs (AMD EPYC, Intel Xeon)."]}